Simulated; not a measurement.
{"material": "amorphous Al₀.₅Hf₀.₅O₁.₀₇N₀.₄₆ on Si", "family": "amorphous insulators on silicon, germanium and other cubic channels", "design": {"channel": "Si", "host": "Hf", "guest": "Al", "share": 0.5, "nitrogen": 0.3}, "what": "one cell of amorphous Al₀.₅Hf₀.₅O₁.₀₇N₀.₄₆", "formula": "Al22Hf22N20O47", "method": "Quenched from the melt with the learned potential PET-MAD, which also gave the vibrations, and relaxed with its cell in r²SCAN (our DFT code). The gap with vibrations is from one snapshot, so its difference from the gap at rest is noisy. A gap is at Γ. It passes over one filled level for every 20 anions, and up to as many empty ones that are spread over fewer than ten atoms. The optical permittivity is from r²SCAN in VASP.", "check_against_measurements": {"summary": "This method failed its check, against internal photoemission from one group on 12 channels and photoemission from seven groups on silicon. Between channels, a change in the insulator's conduction edge over the channel's valence edge was 0.68 eV off (root mean square), where 0.5 was allowed and predicting no change gives 0.70. A change of insulator was 0.69 eV off for electrons, against 0.64, and 0.87 for holes, against 0.92. Without silica, both were about twice as far off as predicting no change. Against internal photoemission, the conduction edges of insulators other than silica lay 0.5 eV too low on silicon, on average, and 0.5 eV too high on germanium. Barriers for holes were 0.7 eV too high on average, and Al₂O₃'s and HfO₂'s on silicon 0.9 to 2.3 eV too high. Nine of the alloy channels weren't compared, SiGe among them. The channel's gap, which the barrier for electrons subtracts, is unchecked, as are the density, the permittivity and the bonds.", "properties": {}}, "caveats": ["By our own rule, a cell is partly crystallised if its cations' strongest Bragg peak is over half a perfect crystal's. Glassy ones have 0.15 to 0.4 of it, and some lie between.", "The hybrid's gaps of these glasses can miss those of real films by about 2 eV either way. Silica's is 9.9 eV against a measured 8.9 (Afanas'ev and Stesmans, 2000)."], "quench_ps": 13.8, "partly_crystallised": false, "density_g_cm3": 6.838, "optical_permittivity_zz": 4.149, "gap_ev": {"r2scan": 3.524, "hse06": 4.421, "dielectric_dependent_pbe0": 5.084, "dielectric_dependent_pbe0_with_vibrations": 4.838}, "cations": {"Al": {"anions_around": 4.455, "median_bond_angstrom": 1.835}, "Hf": {"anions_around": 5.864, "median_bond_angstrom": 2.127}}, "largest_force_left_ev_angstrom": 0.051, "structure_from_learned_potential": {"lattice_angstrom": [[11.033, 0.0, 0.0], [0.0, 11.033, 0.0], [0.0, 0.0, 11.033]], "sites_fractional": [["O", 0.2869, 0.3502, 0.2417], ["O", 0.1349, 0.9326, 0.5747], ["O", 0.1065, 0.64, 0.6306], ["Al", 0.1898, 0.3124, 0.3601], ["N", 0.5944, 0.196, 0.8498], ["Hf", 0.6121, 0.1132, 0.6751], ["Al", 0.1596, 0.442, 0.8455], ["O", 0.0257, 0.7561, 0.4066], ["Hf", 0.2164, 0.0186, 0.1734], ["Hf", 0.6255, 0.3848, 0.8546], ["O", 0.6592, 0.1161, 0.115], ["O", 0.3747, 0.9735, 0.4755], ["N", 0.4388, 0.1898, 0.6467], ["N", 0.1547, 0.1743, 0.0795], ["O", 0.3695, 0.5552, 0.5953], ["Hf", 0.7816, 0.4082, 0.6139], ["Al", 0.7742, 0.7209, 0.6213], ["Hf", 0.4033, 0.2058, 0.8547], ["O", 0.2409, 0.1068, 0.8202], ["Hf", 0.1178, 0.8298, 0.9393], ["O", 0.9805, 0.7385, 0.8542], ["Al", 0.2418, 0.3173, 0.0922], ["Al", 0.012, 0.1628, 0.1637], ["Al", 0.0847, 0.56, 0.1228], ["O", 0.551, 0.345, 0.2211], ["N", 0.7198, 0.3637, 0.0304], ["O", 0.2225, 0.3711, 0.7117], ["O", 0.5421, 0.1495, 0.3511], ["Al", 0.4032, 0.6456, 0.4568], ["O", 0.0519, 0.1229, 0.6694], ["N", 0.5766, 0.8314, 0.0873], ["O", 0.3436, 0.11, 0.2612], ["Al", 0.2408, 0.8893, 0.4567], ["O", 0.806, 0.3612, 0.7917], ["N", 0.9287, 0.2952, 0.5461], ["O", 0.5271, 0.5566, 0.3845], ["Hf", 0.8504, 0.655, 0.139], ["N", 0.6083, 0.42, 0.661], ["Al", 0.7615, 0.2435, 0.1307], ["N", 0.1121, 0.4185, 0.4617], ["O", 0.8006, 0.2407, 0.2887], ["Al", 0.6137, 0.4641, 0.1169], ["N", 0.2501, 0.9162, 0.0339], ["N", 0.7036, 0.7752, 0.7633], ["O", 0.0728, 0.2929, 0.8874], ["Hf", 0.1123, 0.2861, 0.6022], ["Al", 0.029, 0.8406, 0.2535], ["Al", 0.0047, 0.8503, 0.5334], ["Al", 0.4201, 0.4414, 0.3037], ["N", 0.0324, 0.9841, 0.8771], ["O", 0.3689, 0.7125, 0.0724], ["O", 0.9003, 0.9615, 0.4712], ["Hf", 0.7354, 0.9218, 0.1338], ["O", 0.3063, 0.5656, 0.3451], ["Al", 0.1122, 0.1381, 0.9196], ["Hf", 0.3974, 0.5681, 0.9511], ["O", 0.2474, 0.5863, 0.8369], ["N", 0.7155, 0.1788, 0.5376], ["O", 0.5891, 0.9499, 0.5961], ["Hf", 0.9084, 0.3771, 0.9449], ["O", 0.9123, 0.8068, 0.6524], ["O", 0.401, 0.3468, 0.446], ["O", 0.0114, 0.494, 0.8182], ["O", 0.0355, 0.5431, 0.2794], ["Hf", 0.8832, 0.1093, 0.5849], ["Al", 0.614, 0.0648, 0.9458], ["O", 0.2197, 0.8494, 0.7828], ["O", 0.4515, 0.52, 0.1462], ["N", 0.6835, 0.6006, 0.2061], ["O", 0.7989, 0.0367, 0.7262], ["O", 0.4643, 0.7656, 0.6074], ["Hf", 0.4833, 0.1817, 0.1696], ["O", 0.5351, 0.9625, 0.8308], ["Al", 0.5012, 0.8707, 0.4885], ["Hf", 0.4186, 0.8749, 0.9779], ["O", 0.2119, 0.1945, 0.4711], ["O", 0.7893, 0.4786, 0.4295], ["Hf", 0.1432, 0.6056, 0.4369], ["O", 0.3823, 0.2706, 0.0359], ["O", 0.9041, 0.2153, 0.0623], ["O", 0.0504, 0.2597, 0.2859], ["Hf", 0.4288, 0.3917, 0.6399], ["Hf", 0.6387, 0.7146, 0.9268], ["O", 0.7554, 0.9846, 0.9589], ["N", 0.4578, 0.7346, 0.8507], ["Al", 0.7924, 0.8654, 0.3862], ["N", 0.2662, 0.7365, 0.4984], ["Hf", 0.3981, 0.1602, 0.4657], ["O", 0.4721, 0.7804, 0.3588], ["O", 0.4626, 0.0609, 0.0164], ["O", 0.021, 0.0033, 0.1898], ["O", 0.8472, 0.5793, 0.6547], ["O", 0.0676, 0.7314, 0.1197], ["Al", 0.5505, 0.837, 0.7251], ["Al", 0.6981, 0.1445, 0.3753], ["Hf", 0.9407, 0.382, 0.3768], ["Al", 0.984, 0.6265, 0.735], ["O", 0.1779, 0.8993, 0.3103], ["Al", 0.6861, 0.5959, 0.3815], ["N", 0.859, 0.8191, 0.2386], ["Hf", 0.8582, 0.8901, 0.8303], ["O", 0.7113, 0.9885, 0.3178], ["N", 0.7175, 0.7403, 0.4673], ["O", 0.8018, 0.7693, 0.0069], ["Hf", 0.2884, 0.699, 0.6853], ["Al", 0.147, 0.9965, 0.7319], ["O", 0.1965, 0.4644, 0.0328], ["N", 0.9392, 0.5141, 0.0607], ["Hf", 0.5016, 0.6931, 0.2015], ["N", 0.5888, 0.5461, 0.9559], ["N", 0.4266, 0.3902, 0.8364]]}, "structure_after_r2scan": {"lattice_angstrom": [[11.347, -0.159, 0.053], [-0.159, 10.977, -0.249], [0.053, -0.249, 10.834]], "sites_fractional": [["O", 0.2852, 0.3484, 0.2478], ["O", 0.1292, 0.9348, 0.5706], ["O", 0.1106, 0.637, 0.633], ["Al", 0.1835, 0.3122, 0.362], ["N", 0.5848, 0.1955, 0.8556], ["Hf", 0.6102, 0.1172, 0.6749], ["Al", 0.1575, 0.444, 0.855], ["O", 0.0311, 0.7544, 0.4024], ["Hf", 0.2137, 0.0194, 0.1716], ["Hf", 0.6278, 0.3855, 0.8588], ["O", 0.659, 0.1169, 0.1177], ["O", 0.3629, 0.9795, 0.4811], ["N", 0.4434, 0.1929, 0.6451], ["N", 0.153, 0.1731, 0.078], ["O", 0.3716, 0.5574, 0.6002], ["Hf", 0.7749, 0.3997, 0.6087], ["Al", 0.7841, 0.7154, 0.6172], ["Hf", 0.3997, 0.2109, 0.8479], ["O", 0.2368, 0.1102, 0.8144], ["Hf", 0.1148, 0.8311, 0.9317], ["O", 0.9777, 0.7352, 0.851], ["Al", 0.2443, 0.3152, 0.0947], ["Al", 0.0113, 0.1582, 0.1595], ["Al", 0.0807, 0.5577, 0.1222], ["O", 0.5478, 0.3464, 0.2231], ["N", 0.7207, 0.3623, 0.0323], ["O", 0.2277, 0.3691, 0.7239], ["O", 0.5416, 0.1453, 0.3543], ["Al", 0.4065, 0.6505, 0.4627], ["O", 0.0465, 0.1253, 0.6677], ["N", 0.5826, 0.8287, 0.0875], ["O", 0.3421, 0.1113, 0.2624], ["Al", 0.2343, 0.8873, 0.4561], ["O", 0.8007, 0.3595, 0.7895], ["N", 0.9304, 0.2989, 0.5475], ["O", 0.5292, 0.5639, 0.3854], ["Hf", 0.8453, 0.6573, 0.1266], ["N", 0.6092, 0.4293, 0.6673], ["Al", 0.7626, 0.2439, 0.132], ["N", 0.1125, 0.4206, 0.4696], ["O", 0.7978, 0.2429, 0.2923], ["Al", 0.614, 0.4622, 0.1201], ["N", 0.2507, 0.9087, 0.0321], ["N", 0.7045, 0.7758, 0.7546], ["O", 0.0659, 0.2896, 0.8864], ["Hf", 0.1091, 0.2942, 0.6104], ["Al", 0.0283, 0.8386, 0.2505], ["Al", 0.9995, 0.8554, 0.5268], ["Al", 0.4201, 0.4432, 0.3052], ["N", 0.0324, 0.984, 0.873], ["O", 0.3773, 0.7129, 0.0821], ["O", 0.9014, 0.9649, 0.4677], ["Hf", 0.7361, 0.9238, 0.1318], ["O", 0.3119, 0.563, 0.3522], ["Al", 0.1102, 0.1404, 0.9159], ["Hf", 0.4009, 0.5657, 0.9506], ["O", 0.2434, 0.5923, 0.8486], ["N", 0.7177, 0.1903, 0.5439], ["O", 0.5881, 0.9527, 0.5878], ["Hf", 0.9066, 0.3699, 0.9416], ["O", 0.9125, 0.8147, 0.6498], ["O", 0.4111, 0.3497, 0.448], ["O", 0.0146, 0.4841, 0.8114], ["O", 0.0486, 0.5314, 0.2797], ["Hf", 0.8828, 0.1144, 0.5866], ["Al", 0.6107, 0.0624, 0.9469], ["O", 0.2162, 0.8532, 0.7768], ["O", 0.4533, 0.5165, 0.1463], ["N", 0.6877, 0.5994, 0.2061], ["O", 0.7982, 0.0407, 0.7264], ["O", 0.4632, 0.7684, 0.6031], ["Hf", 0.4837, 0.1789, 0.1721], ["O", 0.5379, 0.9567, 0.8291], ["Al", 0.482, 0.8825, 0.4906], ["Hf", 0.4186, 0.8682, 0.9835], ["O", 0.2123, 0.2034, 0.4757], ["O", 0.7875, 0.4716, 0.4273], ["Hf", 0.1483, 0.6047, 0.4368], ["O", 0.3792, 0.2607, 0.0375], ["O", 0.903, 0.2136, 0.0647], ["O", 0.0469, 0.2546, 0.2895], ["Hf", 0.4366, 0.399, 0.6405], ["Hf", 0.6352, 0.7168, 0.9188], ["O", 0.7502, 0.9858, 0.9552], ["N", 0.4574, 0.7264, 0.8486], ["Al", 0.7914, 0.8657, 0.3842], ["N", 0.2694, 0.7399, 0.5029], ["Hf", 0.3925, 0.1655, 0.4624], ["O", 0.4729, 0.7872, 0.3585], ["O", 0.4681, 0.0482, 0.0279], ["O", 0.0248, 0.9993, 0.1839], ["O", 0.853, 0.5762, 0.6534], ["O", 0.0647, 0.7269, 0.1182], ["Al", 0.5594, 0.8365, 0.7152], ["Al", 0.695, 0.1479, 0.3775], ["Hf", 0.9433, 0.3819, 0.3792], ["Al", 0.9878, 0.6161, 0.7333], ["O", 0.1756, 0.9018, 0.3079], ["Al", 0.6897, 0.5901, 0.38], ["N", 0.8604, 0.8205, 0.2332], ["Hf", 0.8573, 0.8931, 0.8259], ["O", 0.7149, 0.9895, 0.3195], ["N", 0.7329, 0.734, 0.4628], ["O", 0.7975, 0.7707, 0.9975], ["Hf", 0.288, 0.6986, 0.6917], ["Al", 0.1422, 0.9986, 0.7264], ["O", 0.1939, 0.4584, 0.0341], ["N", 0.9384, 0.5122, 0.0581], ["Hf", 0.5106, 0.6922, 0.204], ["N", 0.5921, 0.5496, 0.9621], ["N", 0.4302, 0.3942, 0.8411]]}, "run_times": ["r²SCAN and HSE06 on the channel's crystal in our DFT code (8 atoms): 26 s on 16 vCPUs (Intel Xeon).", "melt, quench and vibrations of the glass with PET-MAD, 6 runs (111 atoms): 2,237 to 5,123 s each on 4 vCPUs (AMD EPYC).", "r²SCAN relaxation of the glass in our DFT code, 6 runs (111 atoms): 168 to 415 s each on 16 vCPUs (AMD EPYC, Intel Xeon).", "levels of the glass in our DFT code, once with HSE06 and twice with dielectric-dependent PBE0, 6 runs (111 atoms): 306 to 1,129 s each on 16 vCPUs (AMD EPYC, Intel Xeon).", "melt and quench of the insulator on the channel with PET-MAD, 10 runs (228 atoms): 511 to 2,838 s each on 16 vCPUs (AMD EPYC, Intel Xeon).", "r²SCAN relaxation of the stack in our DFT code, 10 runs (228 atoms): 135 to 395 s each on 16 vCPUs (AMD EPYC, Intel Xeon)."]}